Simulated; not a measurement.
{"material": "perovskite CaTiO₃ with 2 Nd for Ca and 2 Al for Ti in 8 formula units, with its cations in a quasi-random order, stress-free", "wanted": "its permittivity, soft modes and gap, as a capacitor's dielectric", "series": ["perovskite CaTiO₃ with 2 M for Ca and 2 Al for Ti in 8 formula units, with its cations in a quasi-random order, stress-free: M changes", "perovskite ATiO₃ with 2 Nd for A and 2 Al for Ti in 8 formula units, with its cations in a quasi-random order, stress-free: A changes", "perovskite CaTiO₃ with n times 1 Nd for Ca and 1 Al for Ti, with its cations in a quasi-random order, stress-free: the share changes"], "method": "Plane-wave PAW DFT in VASP 6.6.1 (a patched build, r10), at 0 K and without spin, in a neutral periodic cell, Ca₆Nd₂Ti₆Al₂O₂₄. It has a cutoff of 600 eV, mostly the GW potentials, a correction for Pulay stress, and 8 k-points, moved a quarter of a step off Γ. The 4f shell of Nd is held in the core. Its cations' order is the one in that cell whose pair correlations are nearest to a random alloy's. The learned potential PET-MAD searched for distortions from 34 shaken starts, and PBEsol relaxed its lowest 3 minima and went on from the lowest. As the cell repeats, its added Nd and Al atoms form endless rows of sites under 4 Å apart. Each functional relaxed the atoms and the lattice itself, and went on downhill wherever a vibration at Γ was unstable, alone or with a strain, whose stiffness was taken from the learned potential. So only distortions with this cell's period were tried. Force constants are by central differences: along all 117 directions in PBEsol, and along the soft and polar ones (20 in r²SCAN+rVV10 and 23 in the LDA) in the others, with PBEsol's between the rest. Optical permittivities and Born charges are by perturbation theory, which VASP doesn't have for meta-GGAs. So each permittivity that is labelled r²SCAN+rVV10 has that functional's structure and forces, but PBEsol's optical part and Born charges on that structure. For fields of 1 MV/cm, the atoms are relaxed at fixed strain under the field's forces on their zero-field Born charges, with the symmetry that the field leaves. Gaps are on a finer mesh through Γ. A hybrid's is for the r²SCAN+rVV10 structure, as PBEsol's gap there plus the hybrid's change from it on a coarse mesh. The dielectric-dependent hybrid is PBE0 with its share of exact exchange set to 1 over PBEsol's mean optical permittivity there.", "definitions": "Permittivities are relative and at fixed strain, for one domain with classical ions at 0 K, and have no part from moving walls, hopping defects or carriers. a, b and c are the conventional axes of the ideal perovskite structure, as this cell deforms them. Where it shears them, values along a, b and c are along the three perpendicular directions that lie nearest to them. A mean is a third of the trace. A numerical range is for every force constant being 0.1 eV/Å² stiffer or softer, and a permittivity is given as over a value where a direction that carries a dipole is too flat to resolve. The permittivity between two fields is the change in electric displacement over the change in field, each applied to the relaxed cell. An axis's soft mode is the lowest transverse vibration that gives at least a tenth of the ions' permittivity along it, or else the one that gives most. Where several give about a tenth, a slight change in the forces can change which that is. A negative frequency is an imaginary one. A polar distortion is one that allows a polarisation which the ions on their ideal sites wouldn't, and may be only a dopant's off-centring. Shifts are from the nearest ideal sites, less the anions' mean shift. Their polarisation has no part from the electrons, and includes that of the atoms that move around a dopant or vacancy, which isn't ferroelectricity. Space groups hold within 0.012 Å, and coordinations are Hoppe's effective ones. A cell's framework is the bonds of the cations on Ti's sites, up to 1.3 times each one's mean length. The cell counts as its phase while it keeps most of the ideal framework's bonds, gains few others, and keeps roughly its shape, so it may be tilted, distorted, or rebuilt around a dopant.", "known_errors": ["Against measurements, where the first method is judged by marks that were set beforehand. In these checks alone, a cell with any polar distortion counts as having a 1/ε of 0, since none of the measured crystals is ferroelectric.", "1/ε of titanates and KTaO₃ at room temperature, in r²SCAN+rVV10, PBEsol and the LDA: 5 values are off by a mean 46%, 61% and 32%, or with signs −43%, −61% and −12% (mark 20%). That misses. Scored again afterwards, with each polar cell's own permittivity: 5 values are off by a mean 36%, 42% and 32%, or with signs −33%, −41% and −12%.", "1/ε of rutile, titanates and BaZrO₃ under 50 K, in r²SCAN+rVV10, PBEsol and the LDA: 6 values are off by a mean 32%, 49% and 31%, or with signs −27%, −49% and −2.7% (mark 20%). That misses.", "1/ε between undoped oxides or their axes, in r²SCAN+rVV10, PBEsol and the LDA: 20 changes are off by 23%, 24% and 26% of their mean size (mark 50%); the sign is right in 20, 20 and 20 of 20 (mark 80%). That passes. Scored again afterwards, with each polar cell's own permittivity: 20 changes are off by 24%, 26% and 26% of their mean size; the sign is right in 20, 19 and 20 of 20.", "1/ε with doping or alloying, in rutile, perovskites and MgO, where Al in rutile has only a sign, in r²SCAN+rVV10, PBEsol and the LDA: 7 changes are off by 132%, 122% and 136% of their mean size (mark 50%); the sign is right in 8, 5 and 7 of 10 (mark 80%). That misses. Scored again afterwards, with each polar cell's own permittivity: 7 changes are off by 62%, 72% and 63% of their mean size; the sign is right in 8, 6 and 7 of 10.", "Whether a crystal, alloy or strained film is ferroelectric when cold, in r²SCAN+rVV10, PBEsol and the LDA: it's right in 17, 15 and 17 of 19 (mark 80%). That passes.", "SrTiO₃'s permittivity between ±1 MV/cm at room temperature, from a fit that is probably extrapolated, and which of two directions in rutile a field lowers more, in r²SCAN+rVV10, PBEsol and the LDA: 1 value is off by 39%, 54% and 17%, or with signs 39%, 54% and 17% (mark 30%); the sign is right in 1, 1 and 1 of 1 (mark 100%). That misses.", "Undoped oxides' soft modes at room temperature, in r²SCAN+rVV10, PBEsol and the LDA: 11 values are off by a mean 17%, 27% and 15%, or with signs −14%, −27% and −9% (mark 15%). That misses.", "Undoped oxides' lattice constants at room temperature, in r²SCAN+rVV10, PBEsol and the LDA: 12 values are off by a mean 0.2%, 0.3% and 1.2%, or with signs −0.2%, −0.3% and −1.2% (mark 0.5%). That passes.", "Undoped oxides' optical permittivity, which for the first method is PBEsol's on its structure, in r²SCAN+rVV10, PBEsol and the LDA: 7 values are off by a mean 15%, 16% and 15%, or with signs 15%, 16% and 15% (mark 10%). That misses.", "Undoped oxides' gaps, mostly optical ones, in HSE06, the dielectric-dependent hybrid, r²SCAN+rVV10, PBEsol and the LDA: 18 values are off by a mean 8%, 6%, 29%, 42% and 40%, or with signs −2.6%, 3.0%, −29%, −42% and −40% (mark 10%); 11 changes are off by 38%, 20%, 38%, 48% and 43% of their mean size (mark 50%); the sign is right in 10, 11, 10, 9 and 10 of 11 (mark 80%). That passes.", "Undoped CaTiO₃'s permittivity in r²SCAN+rVV10 is about 290 to 590 along its axes, against a measured 170 at room temperature (quoted by Železný and others).", "A ferroelectric cell's permittivity is that of one frozen domain. So a dopant or strain that makes it more polar can lower it here, and yet raise it at room temperature, by bringing the Curie point nearer. No such permittivity has a check against measurements.", "A finer k-mesh moved a soft mode's force constant by up to 0.1 eV/Å² in rutile, anatase and SrTiO₃, which is about 3% of a permittivity of 100, and 30% of one of 1,000. Equivalent axes can differ by as much. Four cases were repeated whole on finer meshes, which moved their gaps by under 1%.", "In the first 63 repeats in Quantum ESPRESSO, with other potentials, PBEsol's 1/ε differed by a median 3%. Soft crystals differed more: KTaO₃'s permittivity was about 330 here and 2,500 there, and BaO's 109 and 75.", "A doped cell is one arrangement, and not an average over them. So the arrangement, and the cell's shape, can decide the sign of a change, and of a trend with the share.", "The learned potential slightly favours polar forms. Of the first 135 cells that were searched again from another seed, two ended lower, by 1 and 4 meV per formula unit. "], "doubts": ["Some of these results are doubtful; see the notes after them."], "mean_static_permittivity": {"LDA": 77.6}, "optical_permittivity_along_a_b_c": {"LDA": [5.72, 5.69, 5.62]}, "soft_mode_along_a_b_c_per_cm": {"LDA": [93, 121, 158]}, "its_share_of_the_ions'_permittivity": {"LDA": [0.47, 0.48, 0.21]}, "gap_eV": {"LDA": 2.25, "HSE06": 3.75, "dielectric-dependent hybrid": 3.82}, "dielectric-dependent_hybrid's_share_of_exact_exchange": 0.176, "space_group": {"r²SCAN+rVV10": "Pm, with a polar distortion", "PBEsol": "Pm, with a polar distortion", "LDA": "Pm, with a polar distortion"}, "a_b_c_A": {"LDA": [3.756, 3.766, 3.763]}, "angles_deg": {"LDA": [89.2, 90.0, 90.0]}, "volume_per_formula_unit_A3": {"LDA": 53.22}, "mean_polar_shift_of_Ti_along_a_b_c_A": {"LDA": [0.0, 0.003, 0.019]}, "polarisation_of_the_ions'_shifts_by_formal_charges_uC_per_cm2": {"LDA": 2.5}, "mean_angle_at_the_anions_that_join_octahedra_deg": {"LDA": 155.5}, "changes": {"from": "perovskite CaTiO₃, stress-free", "1000 over the mean static permittivity": {"LDA": 7.7, "methods_agree_on_the_sign": "yes", "note": "In PBEsol this change is only an estimate, since a direction in the cell that it's compared with is too flat to resolve. With a force constant of 0.02 eV/Å² there, 1000 over that cell's permittivity is 0.2, but it could be from 0 to 0.9."}, "the permittivity between fields of ±1 MV/cm along the most polarisable axis": {"LDA": -65.3, "methods_agree_on_the_sign": "yes"}, "the gap, in eV": {"LDA": -0.17, "HSE06": -0.22, "dielectric-dependent hybrid": -0.04, "methods_agree_on_the_sign": "yes"}}, "notes_on_the_results": {"doubts": ["In PBEsol a vibration that carries a dipole is so soft that the static permittivity along a (the most polarisable axis in PBEsol) is uncertain by more than 20%.", "The functionals differ more than twofold on the static permittivity along a (the most polarisable axis in PBEsol).", "In r²SCAN+rVV10, PBEsol and the LDA the cell is polar, so its permittivity may be a frozen ferroelectric's, and far from that at room temperature."]}, "run_times": ["a search with the learned potential PET-MAD, 3 runs (20 to 40 atoms): 71 to 201 s each on 16 vCPUs (AMD EPYC, Intel Xeon).", "PBEsol relaxation in VASP, 4 runs (40 atoms): 180 to 495 s each on 32 vCPUs (AMD EPYC, Intel Xeon).", "PBEsol forces on displaced atoms in VASP, 8 runs (40 atoms): 1,036 to 1,830 s each on 32 vCPUs (AMD EPYC, Intel Xeon).", "r²SCAN+rVV10 relaxation in VASP (40 atoms): 860 s on 32 vCPUs (AMD EPYC).", "PBEsol permittivity and Born charges by perturbation theory in VASP, 2 runs (40 atoms): 1,296 to 1,330 s each on 32 vCPUs (AMD EPYC, Intel Xeon).", "r²SCAN+rVV10 forces on displaced atoms in VASP, 7 runs (40 atoms): 642 to 1,139 s each on 32 vCPUs (AMD EPYC, Intel Xeon).", "r²SCAN+rVV10 relaxation under constant forces in VASP, 2 runs (40 atoms): 541 to 1,291 s each on 32 vCPUs (Intel Xeon).", "r²SCAN+rVV10 levels on a fine mesh in VASP (40 atoms): 460 s on 32 vCPUs (Intel Xeon).", "PBEsol relaxation under constant forces in VASP (40 atoms): 601 s on 32 vCPUs (AMD EPYC).", "PBEsol levels on a fine mesh in VASP, 2 runs (40 atoms): 265 to 531 s each on 32 vCPUs (AMD EPYC, Intel Xeon).", "LDA relaxation in VASP (40 atoms): 332 s on 32 vCPUs (AMD EPYC).", "LDA forces on displaced atoms in VASP, 4 runs (40 atoms): 245 to 1,286 s each on 32 vCPUs (AMD EPYC).", "LDA permittivity and Born charges by perturbation theory in VASP (40 atoms): 1,441 s on 32 vCPUs (Intel Xeon).", "LDA relaxation under constant forces in VASP (40 atoms): 453 s on 32 vCPUs (AMD EPYC).", "LDA levels on a fine mesh in VASP (40 atoms): 588 s on 32 vCPUs (Intel Xeon).", "HSE06 single point in VASP, 3 runs (20 to 40 atoms): 289 to 1,209 s each on 32 vCPUs (AMD EPYC, Intel Xeon).", "dielectric-dependent hybrid single point in VASP (40 atoms): 1,090 s on 32 vCPUs (Intel Xeon).", "PBEsol relaxation in VASP, 4 runs (20 atoms): 75 to 237 s each on 16 vCPUs (AMD EPYC, Intel Xeon).", "PBEsol forces on displaced atoms in VASP, 4 runs (20 atoms): 328 to 636 s each on 16 vCPUs (AMD EPYC).", "r²SCAN+rVV10 relaxation in VASP, 4 runs (20 atoms): 366 to 1,280 s each on 16 vCPUs (AMD EPYC).", "PBEsol permittivity and Born charges by perturbation theory in VASP, 2 runs (20 atoms): 369 to 872 s each on 16 vCPUs (AMD EPYC).", "r²SCAN+rVV10 forces on displaced atoms in VASP, 9 runs (20 atoms): 351 to 1,066 s each on 16 vCPUs (AMD EPYC, Intel Xeon).", "LDA relaxation in VASP, 3 runs (20 atoms): 141 to 432 s each on 16 vCPUs (AMD EPYC).", "LDA forces on displaced atoms in VASP, 5 runs (20 atoms): 147 to 623 s each on 16 vCPUs (AMD EPYC, Intel Xeon).", "PBEsol levels on a fine mesh in VASP, 2 runs (20 atoms): 79 to 107 s each on 16 vCPUs (AMD EPYC, Intel Xeon)."]}